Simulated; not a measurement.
{"formula": "ZrTe3O8", "space_group": "Ia-3", "property": "large polarons", "method": {"name": "r²SCAN, by Fröhlich's model and Feynman's solution of it, from the band masses, the Born charges and the vibrations at Γ", "program": "dft", "known_error": "In our tests on six simple semiconductors and halides, the electrons' coupling lay within 20% of the value that follows from measurements in five (listed by Devreese, arXiv:cond-mat/0004497) and was half of it in CuCl (whose measured phonon we took from memory), and holes, edges of d or f bands and compounds of Pb, Bi or Po weren't tested."}, "notes": ["Spin–orbit coupling is left out. Where an edge is made of the levels of Te, other than s levels, it can change that carrier's mass severalfold, and the other values change with the mass.", "Masses are in electron masses, at the polar phonons' energy from each band edge, and α is the Fröhlich coupling. The model leaves out short-range forces, which can trap a carrier whatever its α.", "The remaining notes are on the crystal's structure and ground state.", "The gap in r²SCAN is typically 20 to 30% too narrow, by our tests.", "With spin–orbit coupling a gap in r²SCAN is usually too narrow, so it needn't be nearer the real one than the gap without."], "caution": "Some of these results are doubtful; see the notes after them.", "structure": {"cell": {"a": 11.391}, "sites": [["Zr", "8a", 0, 0, 0], ["Te", "24d", 0.203, 0, 0.25], ["O", "16c", 0.1667, 0.1667, 0.1667], ["O", "48e", 0.0637, 0.1394, 0.5996]], "relaxed_in": "r²SCAN", "starting_structure": "a measured one from the Crystallography Open Database"}, "values": {"electron_frohlich_coupling": null, "electron_polaron_binding_meV": null, "electron_polaron_mass_m_e": null, "hole_frohlich_coupling": null, "hole_polaron_binding_meV": null, "hole_polaron_mass_m_e": null, "mean_longitudinal_polar_phonon_meV": null}, "ground_state": {"method": "r²SCAN", "program": "dft", "energy_above_hull_meV_per_atom": 0, "magnetic_order": "none"}, "notes_on_the_results": {"notes": ["A vibration at Γ is imaginary, at 74i cm⁻¹, so the crystal would distort. That vibration's kinetic energy is 84% Te and 11% O.", "ε∞ is 4.35. What follows is for the undistorted crystal, and leaves out any vibration that stays imaginary with the long wave's own field. By the others, 1/ε∞ − 1/ε₀, as a mean over directions, is 0.299, which is over 1/ε∞, as it can be only in an unstable crystal. The longitudinal polar modes that screen most lie between 7 and 101 meV. One mean stands for them only roughly. Of all this, only ε∞ counts as a value.", "Electrons, at Γ: the conductivity mass is 0.93, and α uses ⟨√m⟩² = 0.87, over 3 bands. Summed over the polar modes, α is 6.93, and with a mean phonon of 29 meV the length √(ħ/2mω) is 12.4 Å. The polaron is bound by 230 meV, and its mass is 13. The bands' mixing, which is left out, would make the polaron heavier. By direction and band, the masses run from about 0.54 to 1.6 or more, so one mass stands for them only roughly. The polaron's binding and mass are unsure, since so strongly coupled a carrier may well trap itself and hop, which a large polaron's model doesn't describe. None of these numbers for the electrons counts as a value, since the crystal would distort.", "Holes, at Γ: the conductivity mass is 5.6, and α uses ⟨√m⟩² = 5.5, over 2 bands. Summed over the polar modes, α is 17.48, and with a mean phonon of 29 meV the length √(ħ/2mω) is 4.9 Å. The polaron is bound by 1010 meV, and its mass is 9700. The bands' mixing, which is left out, would make the polaron heavier. By direction and band, the masses run from about 2.7 to 9.4 or more, so one mass stands for them only roughly. The polaron's binding and mass are unsure, since so strongly coupled a carrier may well trap itself and hop, which a large polaron's model doesn't describe. None of these numbers for the holes counts as a value, since the crystal would distort.", "The remaining notes are on the crystal's structure and ground state.", "The ground state's band edges weren't searched for again with spin–orbit coupling, so its gap with that may be too wide."]}, "run_times": {"this_property": ["r²SCAN DFPT Γ-point phonons, permittivity and Born charges with their ground state (48 atoms, 3×3×3 k-mesh, further k-points of its own for the field's response): 2.7 min on 16 vCPUs (AMD EPYC).", "r²SCAN single point with band energies (48 atoms, 3×3×3 k-mesh, bands at 56 k-points): 40 s on 16 vCPUs (AMD EPYC).", "Together these used 54 vCPU-minutes."]}}